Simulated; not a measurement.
{"formula": "RbTbTe2", "space_group": "R-3m", "property": "effective masses", "method": {"name": "r²SCAN+rVV10 without spin–orbit coupling or phonons, as the bare bands' conductivity masses, averaged over each edge's carriers at 300 K", "program": "Our DFT code and BoltzTraP2 26.3.1", "known_error": "We have no test with 4f electrons in the core, and in our tests against HSE06 with spin–orbit coupling, r²SCAN's mean masses were 8% off for the electrons of 12 semiconductors and 13% off for the holes of nine, which were mostly too light."}, "notes": ["A carrier's mass is the harmonic mean over directions.", "The distance to the next band is the least at one k-point, among the states within 0.1 eV of the edge.", "Spin–orbit coupling on its heavy atoms can change the masses markedly.", "Real 4f levels, which are left out, can lie within the gap, and then take the place of a band edge.", "Spin–orbit coupling splits a degenerate valence top, and can make the holes' density-of-states mass lighter.", "Coordinates of k are in the reciprocal axes of the conventional cell.", "The remaining notes are on the crystal's structure and ground state.", "Tb is calculated as trivalent, with its 4f electrons held in the core, so their moment and levels are left out. Its PAW file is pslibrary's, regenerated with an added f projector that was set by agreement with VASP.", "The gap in r²SCAN+rVV10 is typically 20 to 30% too narrow, by our tests.", "With spin–orbit coupling a gap in r²SCAN+rVV10 is usually too narrow, so it needn't be nearer the real one than the gap without.", "The ground state's values with spin–orbit coupling are our DFT code's without it, plus the changes that VASP finds in r²SCAN, since our DFT code can't add it with our PAW files that hold 4f electrons in the core."], "caution": "The crystal's structure or ground state is in some doubt; see the notes after the results.", "values": {"electron_mass_mₑ": 0.48, "electron_masses_by_direction_mₑ": {"in the ab plane": 0.41, "along c": 0.71}, "electron_density_of_states_mass_mₑ": 1.3, "effective_density_of_conduction_states_at_300_K_per_cm3": 3.8e+19, "conduction_bottom_at": "zone-boundary point k = (0, 0.5, 1)", "distance_to_the_next_conduction_band_eV": 1.95, "hole_mass_mₑ": 0.52, "hole_masses_by_direction_mₑ": {"in the ab plane": 0.37, "along c": 2.5}, "hole_density_of_states_mass_mₑ": 1.0, "effective_density_of_valence_states_at_300_K_per_cm3": 2.7e+19, "valence_top_at": "Γ", "distance_to_the_next_valence_band_eV": 0.0}, "structure": {"cell": {"a": 4.493, "c": 25.31}, "sites": [["Rb", "3a", 0, 0, 0], ["Tb", "3b", 0, 0, 0.5], ["Te", "6c", 0, 0, 0.2342]], "relaxed_in": "r²SCAN+rVV10", "starting_structure": "a calculated one, made by putting other elements into a structure from the Materials Project or the Crystallography Open Database and relaxing it with the learned potential PET-OMat"}, "ground_state": {"method": "r²SCAN+rVV10", "program": "our DFT code", "energy_above_hull_meV_per_atom": 0, "magnetic_order_without_4f_moments": "none"}, "notes_on_the_results": {"notes": ["Two bands meet at the valence top, to within 5 meV.", "The remaining notes are on the crystal's structure and ground state.", "The ground state's band edges weren't searched for again with spin–orbit coupling, so its gap with that may be too wide."]}, "run_times": {"this_property": ["Our DFT code, r²SCAN+rVV10 single point with band energies, 4 runs (4 atoms, 64 k-points): from 11 s (bands at 48 k-points) to 17 s (bands at 210 k-points) on 4 vCPUs (Intel Xeon), summing to 56 s.", "Our DFT code, r²SCAN+rVV10 single point with band energies, 2 runs (4 atoms, 64 k-points, bands at 320 k-points): 9 to 13 s each on 16 vCPUs (Intel Xeon).", "BoltzTraP2, band interpolation and Boltzmann transport (4 atoms, 4 bands, 733 irreducible k-points): 43 s on 4 vCPUs (AMD EPYC).", "Together these used 12 vCPU-minutes."]}}